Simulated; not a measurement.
{"formula": "CsCuCl2", "space_group": "R-3m", "property": "relaxed structure and formation energy", "method": {"name": "r²SCAN+rVV10", "program": "dft"}, "notes": ["A learned potential took the relaxation's first steps, and DFT finished it. No distortion of lower symmetry was looked for, except any that an order of spins or orbitals brings, so the crystal may be unstable against one.", "The hull is built from a list of measured and predicted phases of these elements, in the same method. Most of those were relaxed by a learned potential and then loosely by DFT, which in a few left the potential's cell as it was.", "In our tests the cohesive energies of 22 transition metals missed by 0.4 eV per atom on average, and a compound carries its elements' errors in proportion.", "The formation energy is relative to bcc Cs, fcc Cu and Cl₂ molecules.", "r²SCAN binds monovalent Cu in halides too weakly against divalent Cu and the metal, by 0.3 to 0.5 eV for each Cu atom in our tests against measurement. So it makes the real CuCl, CuBr and CuI unstable, and halides with less Cu too stable.", "r²SCAN+rVV10 puts Cu's and Ag's filled d levels too high, so such a compound's gap is typically 1 to 2 eV too narrow, and can close."], "structure": {"cell": {"a": 5.43, "c": 21.145}, "sites": [["Cs", "3a", 0, 0, 0], ["Cu", "3b", 0, 0, 0.5], ["Cl", "6c", 0, 0, 0.4014]], "relaxed_in": "r²SCAN+rVV10", "before_relaxation": {"source": "a calculated one from the Alexandria database", "space_group": "R-3m", "cell": {"a": 5.543, "c": 21.577}, "sites": [["Cs", "3a", 0, 0, 0], ["Cu", "3b", 0, 0, 0.5], ["Cl", "6c", 0, 0, 0.4026]]}}, "values": {"formation_energy_eV_per_atom": -1.371, "energy_above_hull_meV_per_atom": 145, "cohesive_energy_eV_per_atom": 3.25, "band_gap_eV": 3.38, "gap_is_direct": false, "least_direct_gap_eV": 3.54, "density_g_per_cm3": 2.47, "volume_Å3_per_atom": 44.99, "magnetic_order": "none", "dimensions_of_bonding": 3, "is_polar": false, "nearest_neighbours_Å": {"Cu–Cl": 2.08, "Cs–Cl": 3.45}, "neighbours": {"Cs": "6 Cl at 3.45 Å", "Cu": "2 Cl at 2.08 Å (180° apart)", "Cl": "1 Cu at 2.08 Å and 3 Cs at 3.45 Å"}, "lowest_mixture_of_other_formulas": [{"formula": "Cs3Cu3Cl8", "space_group": "C2/c", "share_of_atoms": 0.7, "formation_energy_eV_per_atom": -1.496, "structure_is_by_analogy": true}, {"formula": "CsCl", "space_group": "Pm-3m", "share_of_atoms": 0.2, "formation_energy_eV_per_atom": -2.341, "structure_is_from": "the Materials Project"}, {"formula": "Cu", "share_of_atoms": 0.1}], "energy_above_that_mixture_meV_per_atom": 145}, "notes_on_the_results": {"notes": ["Another structure of this formula, one built by analogy with a form of CsAgCl₂, in space group Cmcm, lies 112 meV per atom below the crystal. That structure has a formation energy of −1.483 eV per atom and 26.0 Å³ per atom, and is listed with 8 atoms in its primitive cell. On its own mesh of k-points, that structure's gap is 2.6 eV in r²SCAN+rVV10.", "The relaxed crystal is itself among the listed phases, one from Alexandria.", "No moments survive from a start with parallel spins.", "The band gap is indirect, from the zone-boundary point k = (0, 0, 1.5) to Γ. The least direct gap lies at Γ. Here k is in the reciprocal axes of the conventional cell."], "on_the_method": {"known_error": "On compounds with a large volume per atom in our tests, it missed measured formation enthalpies by 0.06 eV per atom and volumes by 1.7% on average. Its competing phases and elements may have used any of our builds. Put on one zero, their energies agreed within 0.13 meV per atom in nine of ten, but about one magnetic run in fifty ended in another state."}}, "run_times": {"relaxation_and_ground_state": ["The learned potential PET-MAD, first guess at the structure, which DFT may not use (4 atoms): 18 s on 4 vCPUs (AMD EPYC).", "r²SCAN+rVV10 single point (4 atoms, 108 k-points, spin-polarised): 11 s on 4 vCPUs (Intel Xeon).", "r²SCAN+rVV10 relaxation, 2 runs (4 atoms): 8 s (108 k-points, 5 steps) and 12 s (245 k-points, 2 steps) on 4 vCPUs (Intel Xeon).", "r²SCAN+rVV10 single point with band energies, 2 runs (4 atoms, 108 k-points): 6 s (bands at 51 k-points) and 8 s (bands at 17 k-points) on 4 vCPUs (Intel Xeon).", "Together these used 4.2 vCPU-minutes."]}}